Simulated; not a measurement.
{"material": "amorphous Sb₃₂Te₆₈", "family": "selector and phase-change alloys", "design": {"base": "Te", "second": "Sb", "second_percent": 32, "third": null, "third_percent": 0, "fourth": null, "fourth_percent": 0}, "nominal_atomic_percent": {"Sb": 32.0, "Te": 68.0}, "method": "One cell of this glass, which learned potentials quenched from the melt and DFT then relaxed. One cell's values scatter about the glass's. The melts were cooled under a load, which was chosen to bring six trial glasses near their measured densities. So fast a quench leaves more disorder than a real glass has, and the composition may really crystallise or unmix. The cells were relaxed in r²SCAN+rVV10 at one k-point, without spin, first by VASP and then more tightly by our DFT code, which moved this cell's atoms by up to 0.13 Å. The density, the neighbours, the spectrum and HSE06's levels are our DFT code's, of the cells as it left them. The moduli, the formation energy and any dielectric constant are VASP's, of the cells as VASP had left them. A cell counts as relaxed if no force is over 0.15 eV/Å. A learned potential proposes how the ions follow a strain or a field, and directions in which it slides are pinned. That can leave one cell's modulus a fifth too high. The moduli are Voigt's averages, an upper bound. Neighbours are counted within 0.4 Å of the sum of their covalent radii but not across four-membered rings, and their means are over the atoms. The mean bond length averages each kind of bond's median. The formation energy is from the elements' crystals and molecules, whose runs had their own cutoff and k-meshes, with no correction. The electrons' responses are plain r²SCAN's. The spectrum is our DFT code's, of independent electrons on a 2×2×2 mesh, with the empty bands raised by HSE06's shift. Tauc's line is fitted where α is 100,000 to 400,000 per cm. The index is at 1550 nm, from that spectrum alone. The index leaves out the defects' absorption, below the Tauc gap or under 0.25 eV in r²SCAN. From that cut up to the foot of the range of Tauc's fit, or to 0.2 eV above the cut if that is higher, ε₂ is capped by a curve of Tauc's form, (1 − cut/E)², which is scaled to meet the spectrum there, so that ε₂ falls to zero with no step. That shape is a choice. The cut, and the share of ε₂ that the cap keeps, are the whole glass's. A nearly gapless cell's index can be a fifth from the others'. The gap between a cell's HSE06 levels is left out where its gap at Γ in r²SCAN+rVV10 is under 0.25 eV, as such a cell may have a lower state with spin.", "check_against_measurements": {"summary": "Against measurements on chalcogenide films and glasses, this method's mean error, and its root-mean-square error in a change, were: density 3% low and 4% (32 cases, and 1 with no value); Young's modulus 14% low and 20% (32 cases); index 7% high and 11% (18 cases); dielectric constant κ 4% high and 24% (8 cases, and 2 with no value); Tauc gap 22% low and 29% (27 cases). Over amorphous materials of all sorts, they were 1% high and 2% for 50 bond lengths, and 1% high and 13% for 53 coordination numbers. Between like materials the Tauc gap did no better than predicting no change. There were too few cases to judge dielectric constant κ. No formation energy or thermal conductivity was compared. The check didn't have the cap on the spectrum, or our DFT code's relaxation, spectra and levels, so the errors with those are untested.", "properties": {"density": {"bar": "met", "least_change_taken_as_resolved": "10%"}, "Young's modulus": {"bar": "missed, with an error in a change of 20%, against a bar of 13% and 44% for predicting no change", "least_change_taken_as_resolved": "22%"}, "refractive index": {"bar": "missed, with an error in a change of 11%, against a bar of 3.5% and 22% for predicting no change", "least_change_taken_as_resolved": "13%"}, "mean bond length": {"bar": "missed, with an error in a change of 2.7% among films, against a bar of 2% and 22% for predicting no change", "least_change_taken_as_resolved": "4%"}, "mean coordination number": {"bar": "missed, with an error in a change of 13% (15% among films), against a bar of 10% and 69% for predicting no change", "least_change_taken_as_resolved": "17%"}}, "failed": {"Tauc gap, between like materials": "an error in a change of 29%, against a bar of 9% and 24% for predicting no change"}}, "atoms_in_the_cell": {"Sb": 32, "Te": 68}, "density_g_per_cm3": 5.864, "mean_coordination": 2.58, "mean_bond_length_angstrom": 2.898, "formation_energy_ev_per_atom": 0.026, "refractive_index": 5.05, "tauc_gap_ev": 0.623, "hse06_gap_between_levels_at_gamma_ev": null, "failures": ["It gave no response to a field. As VASP had left it, its gap in r²SCAN is under 0.25 eV, which is too narrow for a finite field.", "It gave no elastic constants. The learned potential, which proposes the ions' moves, kept sliding into other minima."], "structure_from_the_learned_potential": {"cubic_cell_side_angstrom": 15.04, "positions_angstrom": {"Sb": [[4.211, 8.805, 3.634], [10.751, 12.948, 8.78], [1.019, 0.699, 5.218], [12.252, 5.79, 9.399], [9.721, 10.776, 4.239], [7.732, 1.099, 4.761], [3.0, 10.304, 14.523], [8.675, 7.646, 1.659], [9.135, 2.747, 11.004], [13.728, 0.322, 14.476], [1.436, 3.276, 1.562], [2.167, 9.395, 6.246], [8.158, 2.333, 0.077], [13.573, 3.971, 1.952], [10.695, 12.853, 13.485], [11.164, 5.999, 2.021], [14.631, 2.65, 9.623], [11.139, 9.657, 11.059], [6.335, 9.192, 5.707], [13.7, 4.189, 5.916], [5.518, 1.013, 8.129], [0.213, 5.08, 12.617], [10.771, 0.712, 2.05], [7.001, 10.112, 12.707], [5.861, 0.63, 11.971], [2.87, 14.744, 0.224], [2.921, 9.263, 10.103], [0.258, 11.798, 3.112], [15.037, 11.663, 11.804], [3.657, 0.256, 4.048], [7.461, 6.524, 11.641], [0.139, 13.481, 8.354]], "Te": [[5.346, 8.187, 14.098], [10.291, 10.074, 1.409], [5.736, 13.541, 14.297], [14.885, 6.003, 4.009], [3.155, 5.092, 12.916], [6.108, 6.385, 7.609], [12.872, 11.114, 9.018], [2.985, 0.707, 11.575], [0.897, 12.454, 14.411], [1.277, 9.355, 2.219], [12.464, 10.604, 13.422], [9.567, 3.223, 3.608], [9.152, 5.705, 9.51], [6.883, 11.464, 3.935], [14.647, 14.593, 11.055], [13.077, 7.916, 2.87], [6.059, 9.817, 1.626], [0.573, 8.936, 8.576], [1.35, 8.967, 12.586], [7.331, 0.012, 2.183], [3.374, 6.374, 7.095], [4.367, 2.035, 1.516], [13.299, 7.61, 11.233], [7.568, 4.482, 2.124], [4.391, 10.568, 7.438], [11.194, 5.64, 5.963], [9.191, 12.046, 11.026], [9.277, 8.699, 8.389], [5.553, 2.924, 14.139], [8.893, 11.35, 7.258], [6.106, 13.751, 9.723], [12.251, 13.423, 1.054], [0.764, 2.588, 13.843], [3.45, 6.378, 9.967], [8.308, 11.756, 0.173], [6.976, 5.266, 5.228], [12.954, 10.686, 4.616], [6.599, 8.938, 10.079], [9.23, 8.247, 13.071], [8.881, 7.859, 4.456], [12.871, 1.357, 7.678], [10.105, 13.838, 4.371], [3.353, 12.979, 2.424], [15.019, 5.223, 8.259], [5.518, 2.844, 5.365], [6.333, 3.168, 10.496], [12.85, 1.84, 3.766], [4.424, 11.912, 12.473], [12.609, 3.623, 11.383], [2.818, 3.314, 10.601], [4.396, 6.066, 3.075], [14.575, 6.5, 15.025], [2.748, 6.231, 0.802], [1.514, 12.176, 5.645], [11.949, 14.93, 11.728], [1.96, 0.712, 7.892], [11.961, 8.055, 7.163], [8.833, 0.472, 12.85], [1.781, 3.388, 4.788], [2.222, 12.392, 9.956], [11.982, 2.511, 14.939], [12.581, 13.315, 5.561], [11.877, 6.376, 14.331], [0.498, 0.494, 1.806], [5.463, 14.155, 5.916], [10.341, 2.451, 7.48], [9.095, 4.454, 13.3], [8.382, 0.441, 8.45]]}}, "structure_relaxed_by_dft": {"cubic_cell_side_angstrom": 15.27, "positions_angstrom": {"Sb": [[4.453, 9.069, 3.782], [11.106, 13.018, 8.535], [1.13, 0.547, 5.107], [12.599, 5.908, 9.595], [9.787, 10.795, 4.19], [8.083, 1.263, 4.69], [3.412, 10.367, 14.641], [8.851, 7.57, 1.576], [9.19, 2.953, 11.059], [14.009, 0.061, 14.47], [1.442, 3.247, 1.764], [2.299, 9.468, 6.366], [8.42, 2.231, 15.117], [13.843, 3.881, 1.923], [10.787, 12.971, 13.592], [11.309, 5.937, 1.706], [14.78, 2.537, 9.565], [11.395, 9.837, 11.209], [6.489, 9.246, 5.926], [13.504, 4.054, 6.029], [5.68, 1.039, 8.401], [0.606, 5.298, 12.781], [11.099, 0.716, 1.817], [7.365, 10.408, 12.839], [5.878, 0.646, 12.307], [3.141, 14.831, 0.344], [3.107, 9.448, 10.303], [0.172, 12.134, 3.557], [0.219, 11.975, 12.092], [3.851, 0.058, 4.131], [7.52, 6.769, 11.854], [0.281, 13.418, 8.29]], "Te": [[5.617, 8.493, 14.306], [10.545, 10.159, 1.444], [5.945, 13.645, 14.501], [14.852, 5.879, 4.017], [3.208, 5.898, 13.944], [6.282, 6.566, 7.524], [13.032, 11.07, 9.089], [2.806, 1.439, 12.52], [0.913, 12.715, 14.715], [0.768, 9.454, 3.209], [12.606, 10.804, 13.611], [9.699, 3.368, 3.304], [9.438, 5.823, 10.005], [7.009, 11.612, 4.038], [14.824, 14.903, 10.922], [13.101, 7.778, 2.919], [6.256, 10.044, 1.747], [0.783, 9.088, 8.754], [1.452, 9.333, 12.767], [7.405, 15.082, 2.253], [3.555, 6.278, 7.745], [4.797, 1.678, 1.738], [13.629, 7.804, 11.369], [7.588, 4.683, 2.023], [4.572, 10.654, 7.633], [11.149, 5.64, 6.005], [9.419, 12.183, 11.201], [9.519, 8.771, 8.51], [5.697, 2.782, 14.474], [9.057, 11.333, 7.391], [6.052, 13.974, 10.008], [12.623, 13.685, 1.051], [0.661, 2.759, 14.055], [3.483, 6.561, 10.517], [8.631, 11.829, 0.185], [6.624, 5.419, 4.861], [13.198, 11.264, 5.076], [6.811, 9.087, 10.261], [9.345, 8.362, 13.358], [9.013, 7.969, 4.405], [12.258, 1.642, 7.789], [9.811, 14.073, 3.753], [3.521, 13.03, 2.499], [15.131, 5.174, 8.185], [5.762, 2.849, 5.497], [6.363, 3.152, 10.711], [12.911, 1.826, 3.769], [4.593, 12.094, 12.634], [13.144, 3.771, 11.51], [2.267, 3.23, 10.508], [4.152, 6.405, 2.898], [14.717, 6.382, 15.204], [2.402, 7.523, 0.861], [1.888, 12.268, 5.865], [12.257, 15.143, 11.974], [1.816, 0.534, 7.845], [12.049, 8.031, 7.165], [8.758, 0.468, 12.869], [1.722, 3.268, 4.779], [2.316, 12.8, 10.244], [12.433, 2.428, 14.967], [12.517, 13.793, 6.031], [12.11, 6.339, 14.267], [0.734, 0.527, 1.756], [5.78, 14.507, 6.01], [9.683, 2.507, 7.265], [9.237, 4.449, 13.482], [8.385, 0.28, 8.659]]}}, "structure_as_vasp_had_left_it": {"cubic_cell_side_angstrom": 15.271, "positions_angstrom": {"Sb": [[4.44, 9.061, 3.77], [11.059, 13.015, 8.553], [1.127, 0.577, 5.108], [12.588, 5.912, 9.577], [9.79, 10.778, 4.195], [8.082, 1.236, 4.71], [3.385, 10.38, 14.626], [8.853, 7.562, 1.576], [9.214, 2.947, 11.103], [14.013, 0.06, 14.493], [1.47, 3.256, 1.731], [2.281, 9.469, 6.349], [8.43, 2.213, 15.166], [13.869, 3.908, 1.924], [10.799, 12.984, 13.584], [11.323, 5.932, 1.737], [14.782, 2.548, 9.575], [11.404, 9.836, 11.195], [6.48, 9.25, 5.923], [13.534, 4.055, 6.022], [5.69, 1.054, 8.404], [0.584, 5.301, 12.783], [11.099, 0.729, 1.849], [7.343, 10.412, 12.818], [5.88, 0.664, 12.316], [3.147, 14.835, 0.346], [3.055, 9.456, 10.297], [0.181, 12.155, 3.521], [0.174, 11.984, 12.089], [3.856, 0.055, 4.141], [7.528, 6.758, 11.862], [0.242, 13.456, 8.281]], "Te": [[5.603, 8.503, 14.271], [10.539, 10.16, 1.44], [5.935, 13.639, 14.5], [14.884, 5.895, 4.025], [3.207, 5.87, 13.933], [6.272, 6.574, 7.52], [13.039, 11.097, 9.069], [2.837, 1.445, 12.532], [0.913, 12.717, 14.711], [0.792, 9.475, 3.157], [12.618, 10.799, 13.606], [9.713, 3.351, 3.346], [9.445, 5.813, 9.999], [7.019, 11.614, 4.016], [14.834, 14.901, 10.939], [13.122, 7.797, 2.921], [6.254, 10.036, 1.734], [0.745, 9.065, 8.734], [1.415, 9.328, 12.764], [7.477, 15.061, 2.239], [3.54, 6.288, 7.739], [4.789, 1.675, 1.759], [13.626, 7.801, 11.365], [7.607, 4.669, 2.037], [4.552, 10.667, 7.624], [11.16, 5.631, 6.004], [9.428, 12.197, 11.177], [9.494, 8.758, 8.525], [5.704, 2.786, 14.498], [9.024, 11.325, 7.393], [6.05, 13.986, 10.017], [12.603, 13.675, 1.056], [0.639, 2.755, 14.053], [3.475, 6.559, 10.522], [8.612, 11.829, 0.167], [6.62, 5.406, 4.862], [13.202, 11.234, 5.032], [6.804, 9.065, 10.236], [9.348, 8.388, 13.342], [8.997, 7.951, 4.41], [12.323, 1.623, 7.783], [9.894, 14.071, 3.856], [3.512, 13.024, 2.505], [15.151, 5.175, 8.201], [5.75, 2.833, 5.499], [6.381, 3.157, 10.716], [12.956, 1.843, 3.777], [4.567, 12.109, 12.61], [13.128, 3.778, 11.516], [2.287, 3.249, 10.52], [4.165, 6.385, 2.89], [14.715, 6.417, 15.211], [2.415, 7.511, 0.843], [1.859, 12.278, 5.867], [12.257, 15.164, 11.979], [1.817, 0.565, 7.853], [12.055, 8.028, 7.162], [8.78, 0.464, 12.904], [1.75, 3.296, 4.765], [2.283, 12.781, 10.215], [12.429, 2.429, 14.992], [12.454, 13.749, 5.95], [12.096, 6.314, 14.286], [0.732, 0.532, 1.76], [5.785, 14.492, 6.022], [9.737, 2.484, 7.279], [9.226, 4.46, 13.521], [8.396, 0.271, 8.676]]}}, "notes_on_the_results": {"why_null": "Values of hse06_gap_between_levels_at_gamma_ev that aren't known to be sound are left out."}, "run_times": ["melt and quench on a learned NEP in LAMMPS, and an anneal on PET-MAD-S 1.6, 6 runs (100 atoms): 1,318 to 1,480 s each on 4 vCPUs (AMD EPYC).", "r²SCAN+rVV10 relaxation in our DFT code, 5 runs (100 atoms): 83 to 278 s each on 8 vCPUs (AMD EPYC).", "r²SCAN optical spectrum and HSE06 levels in our DFT code, 5 runs (100 atoms): 127 to 212 s each on 16 vCPUs (AMD EPYC, Intel Xeon)."]}